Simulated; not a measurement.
{"series": "Mo on Ba's site in different crystals", "what_changes": "the host, in order of its band gap", "about": "These values are gathered from the members' own records, and the series may have further members that aren't given here. A pair of members is compared in the methods that have both. The methods disagree on it if two put it in opposite orders, each by more than any stated margin, and it's otherwise too close to tell if one is within that margin. Signs are counted likewise. A percentage is null where the mean size is within the margin. Agreement between methods doesn't show that they're right.", "quantities": [{"quantity": "formation energy from the elements at 0 K, with the Fermi level in mid-gap, in eV", "methods_and_checks": ["The guest comes from its element at 0 K, and any atom that it replaces returns to its own, so no compound limits their chemical potentials. The Fermi level is in the middle of HSE06's gap, and each method has its own lowest charge there. The elements have r²SCAN's structures and magnetic orders in each method, but for weak moments and moves worth under 0.05 eV, and any change that r²SCAN found in a larger supercell is added in each. Unless it's noted otherwise, the r²SCAN and rev-vdW-DF2 values are VASP's, shifted by our DFT code's difference from it on single points in r²SCAN. The HSE06 value comes from the same code and supercells as its levels, with no dispersion forces. The rev-vdW-DF2 value comes from single points in VASP on r²SCAN's structures and spins, at each charge within 0.5 eV of the lowest in r²SCAN. HSE06's and rev-vdW-DF2's formation energies haven't been checked against measurements."], "members": [{"member": "BaTiO3 (P4mm)", "note": "HSE06's value rests on elemental Mo, and a hybrid is poorly suited to a metal with partly filled d bands. The host is probably unstable at 0 K.", "r²SCAN": 3.18, "HSE06": 3.06, "rev-vdW-DF2": 3.53}, {"member": "BaTiO3 (R3m)", "r²SCAN": 4.14, "rev-vdW-DF2": 4.46}], "agreement": {"margin": 0.1, "all methods": {"on_each_member's_sign": {"agree": 2, "disagree": 0}, "on_each_pair's_order": {"agree": 1, "disagree": 0}}, "rev-vdW-DF2 against r²SCAN": {"on_each_member's_sign": {"agree": 2, "disagree": 0}, "on_each_pair's_order": {"agree": 1, "disagree": 0}, "mean_difference": 0.335, "mean_absolute_difference_as_percent_of_the_mean_size": 9.2, "mean_absolute_difference_in_changes_between_members_as_percent_of_their_mean_size": 3.1}}}]}